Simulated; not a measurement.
{"formula": "BiGaZrO5", "space_group": "C2/c", "property": "relaxed structure and formation energy", "method": {"name": "r²SCAN", "program": "dft", "known_error": "On oxides and halides in our tests, it missed measured formation enthalpies by 0.07 eV per atom and volumes by 1% on average. Its competing phases and elements may have used any of our builds. Put on one zero, their energies agreed within 0.13 meV per atom in nine of ten, but about one magnetic run in fifty ended in another state."}, "notes": ["A learned potential took the relaxation's first steps, and DFT finished it. No distortion of lower symmetry was looked for, except any that an order of spins or orbitals brings, so the crystal may be unstable against one.", "The values with spin–orbit coupling rest on a further run, with no atom moved. All the others leave it out. In our tests on four compounds of Pb, formation energies lay 0.12 eV per atom below measured enthalpies on average without the coupling, and 0.03 below with it.", "The hull is built from a list of measured and predicted phases of these elements, in the same method. Most of those were relaxed by a learned potential and then loosely by DFT, which in a few left the potential's cell as it was.", "In our tests the cohesive energies of 22 transition metals missed by 0.4 eV per atom on average, and a compound carries its elements' errors in proportion.", "Without spin–orbit coupling, which lowers free atoms of Tl, Pb, Bi and Po, the cohesive energy is too high.", "A label such as O1 counts that element's sites, in the structure's order.", "Our list of phases has no other structure of this formula, so none was compared.", "With spin–orbit coupling a gap in r²SCAN is usually too narrow, so it needn't be nearer the real one than the gap without."], "values": {"formation_energy_eV_per_atom": -2.372, "energy_above_hull_meV_per_atom": 95, "cohesive_energy_eV_per_atom": 5.5, "band_gap_eV": 2.42, "gap_is_direct": false, "least_direct_gap_eV": 2.49, "density_g_per_cm3": 6.82, "volume_Å3_per_atom": 13.7, "magnetic_order": "none", "formation_energy_with_spin_orbit_eV_per_atom": -2.308, "band_gap_with_spin_orbit_eV": 2.07, "least_direct_gap_with_spin_orbit_eV": 2.13, "dimensions_of_bonding": 3, "is_polar": false, "nearest_neighbours_Å": {"Ga–O": 1.83, "Zr–O": 2.05, "Bi–O": 2.22}, "neighbours": {"Bi": "7 O at 2.22 to 2.78 Å [2 more O at 3.29 Å]", "Ga": "4 O (2 at 1.83 and 2 at 1.85 Å) [GaO₄ tetrahedron, angles 103 to 116°]", "Zr": "6 O (2 at 2.05, 2 at 2.08 and 2 at 2.15 Å) [ZrO₆ octahedron, angles 82 to 98°]", "O1": "2 Zr at 2.05 Å and 1 Bi at 2.22 Å", "O2": "1 Ga at 1.85 Å, 1 Zr at 2.15 Å (Ga–O–Zr 125°) and 2 Bi at 2.42 and 2.78 Å", "O3": "1 Ga at 1.83 Å, 1 Zr at 2.08 Å (Ga–O–Zr 133°) and 1 Bi at 2.56 Å"}, "shortest_distances_of_other_pairs_Å": {"Bi–Ga": 3.26, "Ga–Zr": 3.54, "Bi–Zr": 3.57, "Zr–Zr": 3.74}, "lowest_mixture_of_other_formulas": [{"formula": "Bi2Ga4O9", "space_group": "Pbam", "share_of_atoms": 0.469, "formation_energy_eV_per_atom": -1.841, "structure_is_from": "the Materials Project"}, {"formula": "ZrO2", "space_group": "P2_1/c", "share_of_atoms": 0.375, "formation_energy_eV_per_atom": -3.742, "structure_is_from": "the Materials Project"}, {"formula": "Bi2O3", "space_group": "P2_1/c", "share_of_atoms": 0.156, "formation_energy_eV_per_atom": -1.284, "structure_is_from": "the Materials Project"}], "energy_above_that_mixture_meV_per_atom": 95}, "structure": {"cell": {"a": 6.82, "b": 9.336, "c": 7.478, "beta": 112.98}, "sites": [["Bi", "4e", 0, 0.3283, 0.25], ["Ga", "4e", 0, 0.6777, 0.25], ["Zr", "4a", 0, 0, 0], ["O", "4e", 0, 0.0904, 0.25], ["O", "8f", 0.1177, 0.2073, 0.6164], ["O", "8f", 0.1832, 0.4445, 0.9289]], "relaxed_in": "r²SCAN", "before_relaxation": {"source": "a calculated one from the Alexandria database", "space_group": "C2/c", "cell": {"a": 6.93, "b": 9.411, "c": 7.603, "beta": 113.49}, "sites": [["Bi", "4e", 0, 0.3294, 0.25], ["Ga", "4e", 0, 0.6768, 0.25], ["Zr", "4a", 0, 0, 0], ["O", "4e", 0, 0.0885, 0.25], ["O", "8f", 0.1158, 0.2085, 0.616], ["O", "8f", 0.1812, 0.4492, 0.9251]]}}, "notes_on_the_results": {"notes": ["Through its 7 O, Bi shares edges with 2 Bi, 1 Ga and 4 Zr, and corners with 4 Ga. Through its 4 O, Ga shares an edge with 1 Bi, and corners with 4 Bi and 4 Zr. Through its 6 O, Zr shares edges with 4 Bi, and corners with 4 Ga and 2 Zr (Zr–O–Zr 131°).", "The formation energy is relative to rhombohedral Bi, α-Ga, ω-Zr (lower in r²SCAN than its usual form) and O₂ molecules.", "No moments survive from a start with parallel spins.", "The band gap is indirect, from Γ to a point near k = (0.24, 0, −0.28). At their nearest, the two edges' k-points lie 0.27 Å⁻¹ apart. The least direct gap lies at a point near k = (0.15, 0, −0.2). Here k is in the reciprocal axes of the conventional cell.", "Without spin–orbit coupling, a wide gap in r²SCAN of an oxide of Bi is typically within about 10% of the measured edge of absorption."]}, "run_times": {"relaxation_and_ground_state": ["The learned potential PET-MAD, first guess at the structure, which DFT may not use (16 atoms): 20 s on 4 vCPUs (AMD EPYC).", "r²SCAN single point, 2 runs (16 atoms): 6 s (30 k-points) and 11 s (45 k-points, spin-polarised) on 4 vCPUs (AMD EPYC).", "r²SCAN single point (16 atoms, 175 k-points): 8 s on 16 vCPUs (Intel Xeon).", "r²SCAN relaxation (16 atoms, 45 k-points, 6 steps): 7 s on 16 vCPUs (AMD EPYC).", "r²SCAN single point with band energies (16 atoms, 45 k-points, bands at 119 k-points): 11 s on 16 vCPUs (AMD EPYC).", "r²SCAN single point with band energies, 4 runs (16 atoms, 45 k-points): from 8 s (bands at 10 k-points) to 10 s (bands at 16 k-points) on 4 vCPUs (AMD EPYC), summing to 36 s.", "r²SCAN+SOC single point with band energies, 2 runs (16 atoms, 30 k-points): 12 s (bands at 14 k-points) and 23 s (with a search for the band edges over many further k-points) on 16 vCPUs (AMD EPYC).", "Together these used 21 vCPU-minutes."]}}